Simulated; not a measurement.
{"formula": "AcZnAl3", "space_group": "I4mm", "property": "orbital make-up of the electronic states", "method": {"name": "r²SCAN, with Löwdin's projections of the states", "program": "our DFT code", "known_error": "In our tests on 61 crystals, our DFT code and VASP agreed within 0.05 eV on a centre and 1 point on a share nine times in ten, but another choice of orbitals often changes a share by 10 to 60% of itself, and typically moves a centre by 0.1 eV, or by 0.3 for an early metal's d and 0.7 for a metal's p."}, "notes": ["Our DFT code projects the states on free atoms' orbitals, made orthogonal by Löwdin's method, and our own script averages over energy, so counts and shares are approximate.", "A shell's centre is the mean energy of the middle 80% of its filled states, over all its element's atoms, and its marks are the means around their 10% and 90% points. Its count includes its share of the bonds, so a formally empty shell has one too.", "In our tests against measurement (in arXiv:1505.05245 and arXiv:2007.11150), r²SCAN put the d states of Zn and Cd 1.6 to 3.2 eV too high.", "Energies are from the Fermi level, and states are counted down to −12 eV, or −17 for Ac 6d, Zn 3d and Al 3p. A shell may have gaps between its marks, so its centre is a mean and needn't be a level. Weight in a distant band can pull a mark far out, and the centre too.", "Densities of states are of both spins, and are converged to about 5%, except beside narrow peaks and in dips. Those at the Fermi level are averaged over about 0.1 eV, so beside a steep edge they take in its tail.", "The rest of the states lies in shells that aren't named, such as most elements' outer s, or in no orbital, as between the atoms. Most metals' empty p shells aren't projected on, so their neighbours' counts and shares take in part of that weight.", "The d shell of Ac is wide enough to take in part of the neighbours' states, so its weight in the filled states and at the Fermi level can be too high.", "The f shell of Ac is empty in the free atom, so its count is mixed in from other states, and its weight in the filled states and at the Fermi level depends much on the projection.", "The values leave out spin–orbit coupling."], "structure": {"cell": {"a": 4.425, "c": 11.014}, "sites": [["Ac", "2a", 0, 0, 0], ["Zn", "2a", 0, 0, 0.3819], ["Al", "2a", 0, 0, 0.6146], ["Al", "4b", 0, 0.5, 0.2538]], "relaxed_in": "r²SCAN", "starting_structure": "a guess, made by putting other elements into another crystal's structure, and relaxing or resizing it with learned potentials"}, "values": {"filled_shells": {"Ac 6d": {"electrons_per_atom": 2.5, "centre_eV": -2.75, "lower_mark_eV": -6.9, "upper_mark_eV": -0.7}, "Ac 5f": {"electrons_per_atom": 0.5, "centre_eV": -2.87, "lower_mark_eV": -6.6, "upper_mark_eV": -0.4}, "Zn 3d": {"electrons_per_atom": 9.9, "centre_eV": -7.83, "lower_mark_eV": -8.0, "upper_mark_eV": -7.6}, "Al 3p": {"electrons_per_atom": 2.3, "centre_eV": -3.34, "lower_mark_eV": -8.2, "upper_mark_eV": -1.0}}, "states_at_the_fermi_level_per_eV_per_atom": 0.25, "mean_states_per_eV_per_atom_in_ranges_from_the_fermi_level": {"−1.5 to 0 eV": 0.34, "−0.3 to 0 eV": 0.24, "0 to 0.3 eV": 0.27, "0 to 1.5 eV": 0.44}, "shares_at_the_fermi_level_percent": {"Al 3p": 42, "Ac 6d": 26, "Ac 5f": 8, "Zn 3d": 1, "the rest": 23}, "states_at_the_fermi_level_per_eV_per_atom_of_its_element": {"Ac 6d": 0.32, "Ac 5f": 0.1, "Zn 3d": 0.008, "Al 3p": 0.17}}, "ground_state": {"method": "r²SCAN", "program": "our DFT code", "energy_above_hull_meV_per_atom": 0, "magnetic_order": "none"}, "notes_on_the_results": {"notes": ["Within 1.5 eV of the Fermi level the density of states, per eV and atom and averaged over about 0.1 eV, is highest (0.60) at the upper end of that range. Within 1.5 eV of the Fermi level it is lowest (0.21) at −0.05 eV."]}, "run_times": {"this_property": ["Our DFT code, r²SCAN single point with density of states (5 atoms, 9×9×9 k-mesh, 16×16×16 k-mesh for the density of states): 98 s on 4 vCPUs (Intel Xeon)."]}}